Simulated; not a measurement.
{"formula": "Sr2Cu2TeO6Br2", "space_group": "P2_1/c", "property": "electric field gradients and quadrupole couplings", "method": {"name": "r²SCAN+U (U = 3 eV on Cu)", "program": "dft", "known_error": "In our tests on 74 crystals, none a known magnet or with a U, 83 quadrupole couplings lay typically 10% from the measured ones, but small ones can be far off, and in four salts with nearly degenerate d orbitals Fe's Mössbauer splittings were mostly 1.6 to 3 times too large."}, "notes": ["The gradients are for atoms at rest. Vzz is the tensor's principal value of largest size. A coupling is the size of eQVzz/h, for the isotope's tabulated quadrupole moment Q (Stone, IAEA, INDC(NDS)-0833, 2021). A site's number counts its element's sites in the structure's order.", "Spin–orbit coupling is left out, which can move the gradients at and beside Te. In our tests it moved some heavy elements' by next to nothing, and Bi's in Bi₂Se₃ by over half.", "The gradients are those of the magnetic state, whose order, uneven filling of the orbitals or slight distortion can give a site a gradient or an asymmetry that the structure's symmetry forbids. Where it makes a site's atoms differ, the largest is given. An NQR line leaves out the hyperfine field of that order, which would split it.", "The remaining notes are on the crystal's structure and ground state.", "In our tests on ten oxides and oxychlorides of divalent Cu, the gap in r²SCAN with a U missed measured ones by 0.4 eV on average, and was from 1.0 too narrow to 0.4 too wide.", "r²SCAN+U can choose the wrong magnetic order, or give one to a crystal that really has none."], "caution": "Some of these results are doubtful; see the notes after them.", "structure": {"cell": {"a": 9.47, "b": 5.205, "c": 9.401, "beta": 95.13}, "sites": [["Sr", "4e", 0.276, 0.103, 0.6824], ["Cu", "4e", 0.0801, 0.5159, 0.865], ["Te", "2a", 0, 0, 0], ["Br", "4e", 0.3874, 0.6126, 0.8368], ["O", "4e", 0.0342, 0.164, 0.1861], ["O", "4e", 0.1159, 0.7032, 0.0461], ["O", "4e", 0.1623, 0.1877, 0.9421]], "relaxed_in": "r²SCAN+U (U = 3 eV on Cu)", "starting_structure": "a measured one from the Crystallography Open Database"}, "values": {"sites": {"Sr": {"Vzz_1e21_V_per_m2": 4.1, "asymmetry": 0.81, "isotope": "87Sr", "quadrupole_coupling_size_MHz": 30.3, "highest_NQR_line_MHz": 4.76}, "Cu": {"Vzz_1e21_V_per_m2": -14.8, "asymmetry": 0.14, "Vzz_axis": "at 88° to its shortest bond (to O)", "isotope": "63Cu", "quadrupole_coupling_size_MHz": 78.8, "highest_NQR_line_MHz": 39.5}, "Te": {"Vzz_1e21_V_per_m2": 7.26, "asymmetry": 0.61}, "Br": {"Vzz_1e21_V_per_m2": 4.83, "asymmetry": 0.64, "isotope": "79Br", "quadrupole_coupling_size_MHz": 36.0, "highest_NQR_line_MHz": 19.2}, "O1": {"Vzz_1e21_V_per_m2": -9.41, "asymmetry": 0.59, "isotope": "17O", "quadrupole_coupling_size_MHz": 5.83, "highest_NQR_line_MHz": 1.65}, "O2": {"Vzz_1e21_V_per_m2": 9.75, "asymmetry": 0.81, "isotope": "17O", "quadrupole_coupling_size_MHz": 6.04, "highest_NQR_line_MHz": 1.65}, "O3": {"Vzz_1e21_V_per_m2": 10.4, "asymmetry": 0.61, "isotope": "17O", "quadrupole_coupling_size_MHz": 6.41, "highest_NQR_line_MHz": 1.81}}}, "ground_state": {"method": "r²SCAN+U", "program": "dft", "energy_above_hull_meV_per_atom": 0, "magnetic_order": "antiferromagnetic"}, "notes_on_the_results": {"notes": ["Among the atoms of Cu, Vzz lies along 2 different directions.", "By Löwdin's projections, Cu's d orbitals hold 9.30 electrons, and dxy + dx²−y² − (dxz + dyz)/2 − dz² is −0.63, with z along the axis of Vzz. These counts move charge from anions to cations, so they compare only between sites with like neighbours, and to about 0.03 electron. A positive imbalance makes Vzz more positive, but uneven p orbitals, which aren't counted, often outweigh it.", "Where the asymmetry is near 1, Vzz's sign and axis say little.", "The remaining notes are on the crystal's structure and ground state.", "The electrons with a U may settle in several states, and this is the lowest that a search found in this cell."]}, "run_times": {"this_property": ["r²SCAN+U single point with electric field gradients (26 atoms, 80 k-points, spin-polarised): 2.0 min on 16 vCPUs (AMD EPYC).", "r²SCAN+U single point (26 atoms, 80 k-points, spin-polarised): 1.9 min on 16 vCPUs (AMD EPYC).", "Together these used 61 vCPU-minutes."]}}